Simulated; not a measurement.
{"formula": "ZnIn2SnP4", "space_group": "I-42m", "property": "relaxed structure and formation energy", "method": {"name": "r²SCAN", "program": "dft", "known_error": "On compounds other than oxides and halides in our tests, it missed measured formation enthalpies by 0.06 eV per atom and volumes by 1.6% on average. Its competing phases and elements may have used any of our builds. Put on one zero, their energies agreed within 0.13 meV per atom in nine of ten, but about one magnetic run in fifty ended in another state."}, "notes": ["A learned potential took the relaxation's first steps, and DFT finished it. No distortion of lower symmetry was looked for, except any that an order of spins or orbitals brings, so the crystal may be unstable against one.", "The values with spin–orbit coupling rest on a further run, with no atom moved. All the others leave it out.", "The hull is built from a list of measured and predicted phases of these elements, in the same method. Most of those were relaxed by a learned potential and then loosely by DFT, which in a few left the potential's cell as it was.", "Our list of phases has no other structure of this formula, so none was compared."], "structure": {"cell": {"a": 5.775, "c": 11.587}, "sites": [["Zn", "2a", 0, 0, 0], ["In", "4d", 0, 0.5, 0.25], ["Sn", "2b", 0, 0, 0.5], ["P", "8i", 0.2401, 0.2401, 0.1189]], "relaxed_in": "r²SCAN", "before_relaxation": {"source": "a calculated one, made by putting other elements into a structure from the Materials Project or the Crystallography Open Database and relaxing it with the learned potential PET-OMat", "space_group": "I-42m", "cell": {"a": 5.838, "c": 11.642}, "sites": [["Zn", "2a", 0, 0, 0], ["In", "4d", 0, 0.5, 0.25], ["Sn", "2b", 0, 0, 0.5], ["P", "8i", 0.2405, 0.2405, 0.119]]}}, "values": {"formation_energy_eV_per_atom": -0.318, "energy_above_hull_meV_per_atom": 8, "cohesive_energy_eV_per_atom": 3.2, "band_gap_eV": 1.08, "gap_is_direct": true, "least_direct_gap_eV": 1.08, "density_g_per_cm3": 4.62, "volume_Å3_per_atom": 24.16, "magnetic_order": "none", "formation_energy_with_spin_orbit_eV_per_atom": -0.318, "band_gap_with_spin_orbit_eV": 1.05, "least_direct_gap_with_spin_orbit_eV": 1.05, "dimensions_of_bonding": 3, "is_polar": false, "nearest_neighbours_Å": {"Zn–P": 2.4, "Sn–P": 2.53, "In–P": 2.55}, "neighbours": {"Zn": "4 P at 2.40 Å [ZnP₄ tetrahedron]", "In": "4 P at 2.55 Å [InP₄ tetrahedron]", "Sn": "4 P at 2.53 Å [SnP₄ tetrahedron, angles 107 to 114°]", "P": "1 Zn at 2.40 Å, 1 Sn at 2.53 Å and 2 In at 2.55 Å"}, "lowest_mixture_of_other_formulas": [{"formula": "InP", "space_group": "F-43m", "share_of_atoms": 0.5, "formation_energy_eV_per_atom": -0.378, "structure_is_from": "the Materials Project"}, {"formula": "ZnSnP2", "space_group": "I-42d", "share_of_atoms": 0.5, "formation_energy_eV_per_atom": -0.275, "structure_is_from": "the Materials Project"}], "energy_above_that_mixture_meV_per_atom": 8}, "notes_on_the_results": {"notes": ["Through its 4 P, Zn shares corners with 8 In and 4 Sn. Through its 4 P, In shares corners with 4 Zn, 4 In (In–P–In 107°) and 4 Sn. Through its 4 P, Sn shares corners with 4 Zn and 8 In.", "The formation energy is relative to hcp Zn, tetragonal In, grey Sn and black P (measured enthalpies usually start from red P or else from white P, which lies higher).", "No moments survive from a start with parallel spins.", "The band gap is direct, at Γ.", "At its size, the gap in r²SCAN is typically 20 to 40% too narrow, by our tests, and can be under half the real one."]}, "run_times": {"relaxation_and_ground_state": ["The learned potential PET-MAD, first guess at the structure, which DFT may not use (8 atoms): 9 s on 4 vCPUs (Intel Xeon).", "r²SCAN single point, 3 runs (8 atoms): from 4 s (32 k-points) to 9 s (75 k-points, spin-polarised) on 4 vCPUs (AMD EPYC), summing to 20 s.", "r²SCAN relaxation (8 atoms, 75 k-points, 4 steps): 8 s on 4 vCPUs (AMD EPYC).", "r²SCAN single point with band energies, 2 runs (8 atoms, 75 k-points): 8 s (bands at 13 k-points) and 11 s (bands at 49 k-points) on 4 vCPUs (AMD EPYC).", "r²SCAN+SOC single point with band energies (8 atoms, 32 k-points, bands at 9 k-points): 17 s on 4 vCPUs (AMD EPYC).", "Together these used 4.9 vCPU-minutes."]}}